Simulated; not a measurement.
{"film": "amorphous InGaZnO₄ of low density (4.75 g/cm³)", "defect": "an oxygen vacancy", "method": "Plane-wave PAW DFT in VASP 6.6.1, with the potentials In_d, Ga_d_GW, Zn, O and H, at 450 eV, in a periodic amorphous cell of about 72 metal atoms, made self-consistent at the one k-point (¼, ¼, ¼). Each run begins with a rough one in PBEsol, which in a charged cell gives a BRMIX warning, as it starts from neutral atoms. Every run is a single point at a structure that r²SCAN relaxed in our DFT code, in a cell that a learned potential had quenched. A defect's structure is a minimum from a search about one site. It needn't be the lowest there, nor its charge the stable one. The cell has one defect for about 100 O, and a uniform background cancels any charge. Its O are matched to the perfect film's by the least movement, which also names any vacant site, and a distance from the defect is from the nearest of that site and its H. The O K edge is the absorption of X-rays by one O's 1s electron, in the dipole approximation, as the mean of three polarisations. The cell is made self-consistent, without spin, with a whole 1s electron or half of one taken from that O and from the cell, in the meta-GGA r²SCAN or LAK. With that density held, the empty levels are found at four special k-points. A line's energy is its level, plus the cost in total energy of the whole hole in the same functional, plus one constant for each method, which puts crystalline ZnO's highest peak at 537.6 eV, the median of seven published spectra, which span 1.1 eV. Lines are Gaussians, 1 eV wide at half height, and there are no vibrations or excitations of a second electron. Everything is for 528 to 548 eV. The edge is where the cross-section first reaches 0.25 Mb, the mean energy is weighted by it, and a peak is a maximum that stands out by 3% of the highest. An initial-state shift is the depth of r²SCAN's 1s level with no hole, less the mean in the perfect cell. For that, the levels of the half of the atoms that lie furthest from the defect are aligned with the perfect cell's. The O is the hydroxyl's, or at a vacancy the one within 4 Å whose level the vacancy changes most, up or down. It's compared with the O at the same site of the perfect film. A film's spectrum would be the mean over all its O. The initial-state shifts aren't corrected for the charged defect's periodic images or background. In, Ga and Zn count as bonded to O within 2.65, 2.35 and 2.5 Å, and to H within 2.45, 2.2 and 2.25, and H to O within 1.3.", "film's_making": "The film is modelled by 8 cubic, periodic and stoichiometric cells of 168 atoms, with no surface and no hydrogen of their own. A learned potential cooled each from a melt, at 10 K/ps from 1,900 to 700 K, in a swollen box that it then released, which left it less dense, with wider voids. r²SCAN relaxed the cells to zero pressure, though a cube keeps a shear stress of about 1 GPa, and aged them: it put a vacancy (neutral, and +2) or a proton at each O, or a hydride beside each metal atom, relaxed, undid that and relaxed again, and kept any form that was over 0.04 eV lower with no O–O or metal–metal bond. A wider search can still find lower ones. A sputtered or ALD film isn't made so, and its structure may differ.", "known_errors": "At three sites in r²SCAN with a whole hole, a 3×3×3 mesh in place of the four k-points changed the cross-section by 1% on average, and moved the edge and peaks by at most 0.1 eV, though a faint peak can come or go. No larger cell was tried, and no second code has repeated a spectrum.", "lab_check": "Six measured peaks of crystalline β-Ga₂O₃, In₂O₃ and Mg(OH)₂ were compared with our nearest ones. On the scale that we had fixed beforehand, from the highest peaks of ZnO and MgO, r²SCAN's with a whole hole were 1.0 eV off on average, or 30% of the peaks' spacing, which misses our bar of 15%. That matched different peaks of MgO, so after seeing the spectra we set the scale here on ZnO alone. On it the miss is 0.5 eV (15%) with a whole hole in either functional, which is no fresh test. Half a hole does as well on the oxides, but gives no separate first peak in the hydroxide. The heights weren't checked, and we found no measured spectrum of a film like these or of a defect.", "series": "O K edges: oxygen vacancies in amorphous InGaZnO₄ of low density (4.75 g/cm³)", "cell": {"name": "cell 4, site 97", "atoms_with_no_defect": "In24 Ga24 Zn24 O96", "side_Å": 13.71, "film's_density_g/cm³": 4.75}, "charge": "+2", "metals_about_the_vacant_site_in_the_perfect_film": "In2Zn", "atoms_within_4_Å_of_the_defect_or_described_below,_by_their_numbers_in_this_cell,_xyz_in_Å": "the vacant site: 0.00 0.00 0.00; O 76: -2.20 -0.80 0.59; Zn 71: 1.24 -0.18 2.08; Zn 55: -1.08 -2.00 1.66; In 13: -2.21 -1.12 -1.44; O 131: 0.85 -2.01 1.87; O 89: 2.65 0.87 1.59; O 74: -0.64 -2.30 -2.26; O 94: -2.37 0.52 -2.53; O 127: 3.15 -1.70 -0.21; Ga 42: -3.27 -0.31 2.03; O 137: 0.67 0.14 3.85; Zn 50: 2.32 -3.06 0.93; O 145: -2.02 -1.14 3.25", "about_this_form": ["The film doesn't go back once this defect is undone, so its changes include a lasting rearrangement."], "O": "atom 89", "is": "the most changed O within 4 Å", "neighbours_(and_how_many_O_each_metal_has)": "Zn at 1.83 Å (3 O), Ga at 1.88 Å (4 O), In at 2.08 Å (4 O)", "from_the_defect_Å": 3.21, "in_the_perfect_film": "Ga at 1.83 Å (4 O), Zn at 1.94 Å (4 O), In at 2.08 Å (4 O)", "moved_from_there_Å": 0.81, "initial-state_shift_in_r²SCAN_eV": 0.49, "of_which_the_change_from_the_perfect_film_eV": 0.77, "absorption_in_the_perfect_film": {"cross-section_in_Mb_at_every_0.5_eV_from_528_eV": {"r²SCAN, whole hole": "0.00 0.00 0.00 0.00 0.01 0.04 0.09 0.16 0.26 0.39 0.60 0.75 0.74 0.82 0.96 1.02 1.03 0.87 0.68 0.61 0.65 0.73 0.75 0.65 0.55 0.50 0.49 0.44 0.37 0.33 0.36 0.37 0.39 0.41 0.42 0.41 0.39 0.38 0.40 0.41 0.38", "r²SCAN, half a hole": "0.00 0.00 0.00 0.00 0.02 0.06 0.12 0.18 0.24 0.36 0.48 0.58 0.65 0.72 0.82 1.04 1.18 1.10 0.89 0.75 0.80 0.94 0.94 0.82 0.72 0.72 0.69 0.57 0.48 0.46 0.45 0.44 0.47 0.49 0.49 0.47 0.45 0.45 0.46 0.44 0.42", "LAK, whole hole": "0.00 0.00 0.00 0.00 0.01 0.05 0.10 0.18 0.30 0.49 0.70 0.69 0.66 0.83 0.97 1.02 0.95 0.77 0.62 0.59 0.64 0.72 0.71 0.62 0.53 0.48 0.46 0.40 0.33 0.32 0.35 0.37 0.40 0.42 0.41 0.40 0.38 0.39 0.40 0.39 0.36"}, "peaks_in_eV_(and_Mb)": {"r²SCAN, whole hole": "535.8 (1.04), 538.8 (0.76), 544.8 (0.42)", "r²SCAN, half a hole": "536.0 (1.18), 538.7 (0.96), 544.8 (0.49)", "LAK, whole hole": "533.2 (0.72), 535.5 (1.02), 538.7 (0.73), 544.5 (0.42)"}, "edge_eV": {"r²SCAN, whole hole": 531.95, "r²SCAN, half a hole": 532.04, "LAK, whole hole": 531.8}, "mean_energy_eV": {"r²SCAN, whole hole": 538.72, "r²SCAN, half a hole": 539.09, "LAK, whole hole": 538.64}}, "absorption_with_the_defect": {"cross-section_in_Mb_at_every_0.5_eV_from_528_eV": {"r²SCAN, whole hole": "0.00 0.00 0.00 0.00 0.00 0.03 0.12 0.18 0.29 0.61 0.83 0.75 0.69 0.69 0.72 0.72 0.78 0.88 0.89 0.79 0.74 0.64 0.55 0.53 0.52 0.47 0.42 0.44 0.49 0.52 0.50 0.46 0.41 0.37 0.38 0.42 0.44 0.45 0.43 0.38 0.36", "r²SCAN, half a hole": "0.00 0.00 0.00 0.00 0.01 0.05 0.14 0.21 0.30 0.53 0.76 0.74 0.63 0.64 0.71 0.73 0.81 0.96 1.02 1.05 0.98 0.83 0.74 0.70 0.63 0.55 0.54 0.57 0.60 0.62 0.60 0.54 0.46 0.44 0.47 0.51 0.53 0.53 0.48 0.43 0.42", "LAK, whole hole": "0.00 0.00 0.00 0.00 0.01 0.05 0.13 0.20 0.44 0.74 0.72 0.65 0.64 0.66 0.69 0.71 0.77 0.86 0.84 0.76 0.71 0.60 0.53 0.52 0.50 0.42 0.40 0.45 0.50 0.50 0.46 0.43 0.39 0.36 0.38 0.41 0.44 0.44 0.40 0.36 0.34"}, "peaks_in_eV_(and_Mb)": {"r²SCAN, whole hole": "533.0 (0.83), 536.8 (0.90), 542.5 (0.52), 546.5 (0.45)", "r²SCAN, half a hole": "533.2 (0.78), 537.5 (1.05), 542.6 (0.62), 546.3 (0.54)", "LAK, whole hole": "532.7 (0.77), 536.7 (0.87), 542.2 (0.51), 546.3 (0.44)"}, "edge_eV": {"r²SCAN, whole hole": 531.91, "r²SCAN, half a hole": 531.78, "LAK, whole hole": 531.67}, "mean_energy_eV": {"r²SCAN, whole hole": 538.82, "r²SCAN, half a hole": 539.12, "LAK, whole hole": 538.73}}, "change_from_the_perfect_film_eV": {"edge": {"r²SCAN, whole hole": -0.04, "r²SCAN, half a hole": -0.26, "LAK, whole hole": -0.13}, "mean energy": {"r²SCAN, whole hole": 0.1, "r²SCAN, half a hole": 0.04, "LAK, whole hole": 0.08}}, "run_times": ["r²SCAN ground state, with core levels and field gradients, in VASP, 2 runs (167 to 168 atoms): 566 to 698 s each on 16 vCPUs (Intel Xeon).", "r²SCAN single point with a core hole, and its absorption at that density, in VASP, 2 runs (167 to 168 atoms): 2,432 to 4,079 s each on 16 vCPUs (AMD EPYC).", "r²SCAN single point with half a core hole, and its absorption at that density, in VASP, 2 runs (167 to 168 atoms): 1,203 to 2,836 s each on 16 vCPUs (AMD EPYC).", "LAK single point with a core hole, and its absorption at that density, in VASP, 2 runs (167 to 168 atoms): 2,449 to 3,400 s each on 16 vCPUs (AMD EPYC).", "LAK ground state, with core levels and field gradients, in VASP, 2 runs (167 to 168 atoms): 713 to 1,324 s each on 16 vCPUs (AMD EPYC)."]}